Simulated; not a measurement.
{"formula": "Ca3Ga3TaSi2O14", "space_group": "P321", "property": "effective masses", "method": {"name": "r²SCAN without spin–orbit coupling or phonons, as the bare bands' conductivity masses, averaged over each edge's carriers at 300 K", "program": "The DFT code and BoltzTraP2 26.3.1"}, "notes": ["A carrier's mass is the harmonic mean over directions.", "The distance to the next band is the least at one k-point, among the states within 0.1 eV of the edge.", "Coordinates of k are in the reciprocal axes of the conventional cell.", "The remaining notes are on the crystal's structure and ground state.", "In a wide-gap oxide of Ti, V, Nb, Ta, Mo or W, the gap in r²SCAN is typically 0 to 15% below the measured edge of absorption, by our tests."], "caution": "Some of these results are doubtful; see the notes after them.", "values": {"electron_mass_mₑ": 0.85, "electron_masses_by_direction_mₑ": {"in the ab plane": 1.5, "along c": 0.45}, "electron_density_of_states_mass_mₑ": 0.91, "effective_density_of_conduction_states_at_300_K_per_cm3": 2.2e+19, "conduction_bottom_at": "Γ", "distance_to_the_next_conduction_band_eV": 0.68, "hole_mass_mₑ": 8.2, "hole_masses_by_direction_mₑ": {"in the ab plane": 16, "along c": 4.2}, "hole_density_of_states_mass_mₑ": 15, "effective_density_of_valence_states_at_300_K_per_cm3": 1.5e+21, "valence_top_at": "near k = (0, 0, 0.33)", "distance_to_the_next_valence_band_eV": 0.0}, "structure": {"cell": {"a": 8.105, "c": 4.978}, "sites": [["Ca", "3e", 0.4234, 0, 0], ["Ga", "3f", 0.7448, 0, 0.5], ["Ta", "1a", 0, 0, 0], ["Si", "2d", "1/3", "2/3", 0.5511], ["O", "2d", "1/3", "2/3", 0.2304], ["O", "6g", 0.0846, 0.2252, 0.2361], ["O", "6g", 0.1554, 0.679, 0.6903]], "relaxed_in": "r²SCAN", "starting_structure": "a measured one from the Crystallography Open Database"}, "ground_state": {"method": "r²SCAN", "program": "dft", "energy_above_hull_meV_per_atom": 4, "magnetic_order": "none"}, "notes_on_the_results": {"on_the_method": {"known_error": "We have no test on bands as narrow as its holes', whose masses depend strongly on the functional, and whose real carriers often hop as small polarons, while in our tests the electrons' masses of 12 semiconductors were 8% off HSE06's."}}, "run_times": {"this_property": ["r²SCAN single point with band energies, 5 runs (23 atoms, 36 k-points): from 12 s (bands at 31 k-points) to 89 s (bands at 320 k-points) on 16 vCPUs, summing to 4.7 min.", "r²SCAN single point with band energies (23 atoms, 36 k-points, bands at 1 k-point): 13 s on 4 vCPUs (AMD EPYC).", "BoltzTraP2, band interpolation and Boltzmann transport (23 atoms, 8 bands, 402 irreducible k-points): 5 s on 4 vCPUs (Intel Xeon).", "Together these used 76 vCPU-minutes."]}}